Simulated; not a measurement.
{"formula": "Mg2PdGa2", "space_group": "C2/m", "property": "surface energy and work function", "of": {"face": "(0 1 0)", "termination": "Mg2PdGa2, with Mg2PdGa2 at 2.07 Å beneath it as cut"}, "method": {"name": "r²SCAN on a slab", "program": "dft", "known_error": "In our r²SCAN tests, work functions were 0.2 eV too low on average and up to 0.7 (37 faces of 16 crystals), and five elements' mean surface energies within 21% of measurement; compounds' are untested."}, "notes": ["The surface stress is rough: in our test on one face of a metal, it went from 0.8 to 1.9 N/m with the mesh and the thickness.", "The cut breaks 22.7 Mg–Ga (2.91 to 3.01 Å), 9.1 Mg–Pd (2.92 Å), 4.5 Mg–Mg (3.56 Å) and 4.5 Pd–Ga (2.47 Å) bonds per nm², for the two new faces together.", "The slab is bare and stoichiometric. A learned potential (PET-OMat) chose its cut and starting positions, from which r²SCAN relaxed it, with its middle held. A reconstruction may have been missed, and no other thickness was tried."], "structure": {"cell": {"a": 9.757, "b": 4.139, "c": 9.953, "beta": 114.69}, "sites": [["Mg", "4i", -0.0003, 0, 0.3256], ["Mg", "4i", 0.1857, 0, 0.1142], ["Pd", "4i", 0.2868, 0, 0.6689], ["Ga", "4i", 0.3533, 0, 0.4431], ["Ga", "4i", 0.465, 0, 0.1077]], "relaxed_in": "r²SCAN", "starting_structure": "a calculated one from the Alexandria database", "slab": {"atoms": 60, "thickness_A": 12.4, "surface_cell": {"a": 9.76, "b": 9.95, "gamma": 65.3}}}, "values": {"surface_energy_J_per_m2": 1.04, "work_function_eV": 4.19, "tensile_surface_stress_averaged_over_directions_N_per_m": 0.7, "outer_atoms_move_out_from_slab_middle_A": {"Mg": {"least": -0.54, "greatest": -0.1}, "Ga": 0.25, "Pd": -0.01}}, "ground_state": {"method": "r²SCAN", "program": "dft", "energy_above_hull_meV_per_atom": 28, "magnetic_order": "none"}, "run_times": {"this_property": ["The learned potential PET-OMat, first guess at the structure, which DFT may not use (10 atoms): 13 s on 4 vCPUs (AMD EPYC).", "The learned potential PET-OMat, screening and relaxations of candidate slabs, 3 runs (at most 112 atoms): from 40 s (1 face) to 6.6 min (14 faces) on 16 vCPUs, summing to 8.2 min.", "r²SCAN relaxation in a fixed cell, 3 runs (cell with vacuum): from 44 s (20 atoms, 81 k-points, 4 steps) to 3.6 min (60 atoms, 16 k-points, 7 steps) on 16 vCPUs (Intel Xeon), summing to 6.3 min.", "r²SCAN single point, 6 runs: from 20 s (20 atoms, 196 k-points, cell with vacuum) to 2.3 min (30 atoms, 84 k-points, cell with vacuum) on 16 vCPUs, summing to 6.3 min.", "Together these used 5.6 vCPU-hours.", "These runs were for 3 cuts of its faces together."]}}